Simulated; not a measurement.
{"formula": "(H3O)Ag(HSO4)2", "space_group": "P2_1/c", "property": "spin–orbit splittings at the band edges", "method": {"name": "r²SCAN with spin–orbit coupling", "program": "dft", "known_error": "In our tests on 11 semiconductors with no atom heavier than tellurium, r²SCAN's split-off energies were typically 5% under the measured ones (in Carrier and Wei, arXiv:cond-mat/0403409), while its gaps are usually too narrow, and its spin splittings have had only one test against measurement (Sakano et al., arXiv:1205.3005)."}, "notes": ["The bands, and so the gap, were made self-consistent with spin–orbit coupling, with no atom moved.", "The crystal has an inversion, which with time reversal keeps every level twofold, so no band's spins are split.", "Coordinates of k are in the reciprocal axes of the conventional cell.", "The remaining notes are on the crystal's structure and ground state.", "r²SCAN+rVV10 puts Cu's and Ag's filled d levels too high, so such a compound's gap is typically 0.8 to 1.5 eV too narrow, and can close."], "values": {"r²SCAN_gap_without_the_coupling_eV": 4.12, "r²SCAN_gap_with_the_coupling_eV": 4.04, "valence_top_at": "near k = (0.5, 0.22, −0.03)", "conduction_bottom_at": "Γ", "valence_spin_splitting_meV": 0, "valence_spin_splitting_coefficient_α_eV_Å": 0, "conduction_spin_splitting_meV": 0, "conduction_spin_splitting_coefficient_α_eV_Å": 0}, "structure": {"cell": {"a": 6.819, "b": 12.979, "c": 8.057, "beta": 104.53}, "sites": [["Ag", "4e", 0.1003, 0.0354, 0.2765], ["H", "4e", 0.1542, 0.7207, 0.9618], ["H", "4e", 0.3217, 0.224, 0.5356], ["H", "4e", 0.359, 0.572, 0.4801], ["H", "4e", 0.4463, 0.2037, 0.2021], ["H", "4e", 0.4728, 0.1696, 0.71], ["S", "4e", 0.0033, 0.6948, 0.6217], ["S", "4e", 0.3941, 0.5229, 0.2326], ["O", "4e", 0.0863, 0.1147, -0.0012], ["O", "4e", 0.0854, 0.6541, 0.795], ["O", "4e", 0.1398, 0.2194, 0.381], ["O", "4e", 0.1934, 0.7406, 0.5741], ["O", "4e", 0.2358, 0.0063, 0.5856], ["O", "4e", 0.2803, 0.5752, 0.357], ["O", "4e", 0.45, 0.2317, 0.633], ["O", "4e", 0.4621, 0.0987, 0.3022], ["O", "4e", 0.503, 0.0676, 0.8246]], "relaxed_in": "r²SCAN+rVV10", "starting_structure": "a calculated one from the Materials Project"}, "ground_state": {"method": "r²SCAN+rVV10", "program": "dft", "energy_above_hull_meV_per_atom": 1, "magnetic_order": "none"}, "notes_on_the_results": {"notes": ["Without the coupling, neither edge is a threefold level that lies clear of the other bands, so no split-off energy is given."]}, "run_times": {"this_property": ["r²SCAN single point, 2 runs (68 atoms): 10 s (20 k-points) and 22 s (60 k-points) on 16 vCPUs (AMD EPYC).", "r²SCAN single point with band energies, 2 runs (68 atoms, 20 k-points): 17 s (bands at 15 k-points) and 42 s (bands at 69 k-points) on 16 vCPUs (AMD EPYC).", "r²SCAN+SOC single point with band energies (68 atoms, 20 k-points, with a search for the band edges over many further k-points): 69 s on 16 vCPUs (AMD EPYC).", "Together these used 43 vCPU-minutes."]}}